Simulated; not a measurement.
{"formula": "V2P", "space_group": "Pnma", "property": "surface energy and work function", "of": {"face": "(2 1 0)", "termination": "P, with V at 0.19 Å beneath it as cut"}, "method": {"name": "r²SCAN on a slab", "program": "dft", "known_error": "In our r²SCAN tests, work functions were 0.2 eV too low on average and up to 0.7 (37 faces of 16 crystals), and five elements' mean surface energies within 21% of measurement; compounds' are untested."}, "notes": ["The surface stress is rough: in our test on one face of a metal, it went from 0.8 to 1.9 N/m with the mesh and the thickness.", "The cut breaks 40.1 V–V (2.52 to 3.30 Å) and 23.7 V–P (2.32 to 2.51 Å) bonds per nm², for the two new faces together.", "The slab is bare and stoichiometric. A learned potential (PET-OMat) chose its cut and starting positions, from which r²SCAN relaxed it. A reconstruction may have been missed, and no other thickness was tried."], "caution": "The crystal's structure or ground state is in some doubt; see the notes after the results.", "structure": {"cell": {"a": 6.128, "b": 3.264, "c": 7.526}, "sites": [["V", "4c", 0.0425, 0.25, 0.168], ["V", "4c", 0.1393, 0.25, 0.5584], ["P", "4c", 0.251, 0.25, 0.8581]], "relaxed_in": "r²SCAN", "starting_structure": "a calculated one from the Materials Project", "slab": {"atoms": 60, "thickness_A": 11.2, "surface_cell": {"a": 7.53, "b": 8.95, "gamma": 90.0}}}, "values": {"surface_energy_J_per_m2": 1.87, "work_function_eV": 4.44, "tensile_surface_stress_averaged_over_directions_N_per_m": 2.6, "outer_atoms_move_out_from_slab_middle_A": {"P": 0.03}}, "ground_state": {"method": "r²SCAN", "program": "dft", "energy_above_hull_meV_per_atom": 0, "magnetic_order": "none"}, "notes_on_the_results": {"notes": ["The remaining notes are on the crystal's structure and ground state.", "Learned potentials relaxed some other structures of this formula and put them higher, and DFT didn't calculate them, so one may still be lower."]}, "run_times": {"this_property": ["The learned potential PET-OMat, first guess at the structure, which DFT may not use (12 atoms): 8 s on 4 vCPUs (AMD EPYC).", "The learned potential PET-OMat, screening and relaxations of candidate slabs, 3 runs (at most 112 atoms): from 44 s (1 face) to 3.1 min (14 faces) on 16 vCPUs, summing to 4.7 min.", "r²SCAN relaxation in a fixed cell, 4 runs (cell with vacuum): from 43 s (24 atoms, 60 k-points, 5 steps) to 88 s (48 atoms, 30 k-points, 6 steps) on 16 vCPUs (AMD EPYC), summing to 4.1 min.", "r²SCAN single point, 8 runs: from 16 s (12 atoms, 1,377 k-points) to 90 s (48 atoms, 72 k-points, cell with vacuum) on 16 vCPUs (AMD EPYC), summing to 6.0 min.", "Together these used 3.9 vCPU-hours.", "These runs were for 4 cuts of its faces together."]}}